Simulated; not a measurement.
{"formula": "Mg2(BO3)F", "space_group": "R-3c", "property": "electric field gradients and quadrupole couplings", "method": {"name": "r²SCAN", "program": "dft", "known_error": "In our tests on 74 crystals, 83 quadrupole couplings of various elements lay typically 10% from the measured ones, and within 25% four times in five, though small ones can be far off."}, "notes": ["The gradients are for atoms at rest. Vzz is the tensor's principal value of largest size. A coupling is the size of eQVzz/h, for the isotope's tabulated quadrupole moment Q (Stone, IAEA, INDC(NDS)-0833, 2021).", "The remaining notes are on the crystal's structure and ground state.", "The gap in r²SCAN is typically 20 to 30% too narrow, by our tests."], "caution": "Some of these results are doubtful; see the notes after them.", "values": {"sites": {"Mg": {"Vzz_1e21_V_per_m2": -0.22, "asymmetry": 0.0, "isotope": "25Mg", "quadrupole_coupling_size_MHz": 1.04, "highest_NQR_line_MHz": 0.312}, "B": {"Vzz_1e21_V_per_m2": 2.69, "asymmetry": 0.0, "Vzz_axis": "along c", "isotope": "11B", "quadrupole_coupling_size_MHz": 2.64, "highest_NQR_line_MHz": 1.32}, "O": {"Vzz_1e21_V_per_m2": 5.86, "asymmetry": 0.82, "isotope": "17O", "quadrupole_coupling_size_MHz": 3.63, "highest_NQR_line_MHz": 0.989}, "F": {"Vzz_1e21_V_per_m2": 4.84, "asymmetry": 0.0}}}, "structure": {"cell": {"a": 4.969, "c": 31.071}, "sites": [["Mg", "12c", 0, 0, 0.0601], ["B", "6a", 0, 0, 0.25], ["O", "18e", 0.277, 0, 0.25], ["F", "6b", 0, 0, 0]], "relaxed_in": "r²SCAN", "starting_structure": "a calculated one from the Open Quantum Materials Database"}, "ground_state": {"method": "r²SCAN", "program": "dft", "energy_above_hull_meV_per_atom": 103, "magnetic_order": "none"}, "notes_on_the_results": {"notes": ["By Löwdin's projections, B's p orbital along the axis of Vzz holds 0.55 electrons, and the two across it 0.63 each on average. These counts move charge from anions to cations, so they compare only between sites with like neighbours, and to about 0.03 electron. In our tests an imbalance of under 0.2 electron followed the gradient poorly.", "Where the asymmetry is near 1, Vzz's sign and axis say little.", "The remaining notes are on the crystal's structure and ground state.", "Another structure of this formula, a measured one (COD 1511118) in space group Pnma, lies 99 meV per atom below the crystal."]}, "run_times": {"this_property": ["r²SCAN single point with electric field gradients (14 atoms, 242 k-points): 11 s on 4 vCPUs (AMD EPYC).", "r²SCAN single point (14 atoms, 242 k-points): 17 s on 4 vCPUs (AMD EPYC).", "Together these used 1.9 vCPU-minutes."]}}